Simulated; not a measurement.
{"step": "(Cp)* → cyclo[CCHCHCHCH]* + H*", "abbreviations": {"Cp": "cyclopentadienyl, C5H5"}, "face": "D0₂₃-ZrAl₃(110)", "about": "Part of a network of reactions for the thermal atomic layer deposition of ZrAl3 on itself. The slab was cut from the crystal at rev-vdW-DF2's lattice (a = 4.007, c = 17.296 Å), and is 8.6 Å thick, with its lowest 57% of atoms held and Al outermost. In rev-vdW-DF2 it had the lowest surface energy of 26 endings of 5 low-index faces that aren't polar, each in its smallest cell, at chemical potentials midway between those of the film's equilibria with its two neighbouring solids. In rev-vdW-DF2's tests of this slab with Cl, CO and an adatom, a finer k-mesh than the energies' moved an energy of adsorption by up to 0.03 eV (1.9%), a wider cell (where the site was the same) by 0.01 eV (0.7%), and more held layers by 0.05 eV (3.6%), where the percentages are of those energies' mean size. The film is taken to be this form of the crystal, though it may grow in another, or be amorphous.", "method": "Plane-wave PAW DFT in our DFT code. rev-vdW-DF2 made the structures and vibrations, from starts that learned potentials proposed, and r²SCAN+rVV10, optB88-vdW and RPBE are single points on those structures. optB88-vdW is close kin to rev-vdW-DF2, so their agreement shows little, and RPBE has no dispersion, so it binds large fragments too weakly. A star marks what is adsorbed. Each fragment is alone in its cell on a clean face, where a film that grows is crowded and rough. Energies are electronic, with no zero-point energy unless they say so. The slab is Al66Zr18, with its lowest 48 atoms held, in a cell of 1.47 nm² by 27.5 Å, with a dipole correction. Its k-mesh is 2×2 shifted for structures and 3×3 shifted for energies, which are extrapolated from a Gaussian smearing of 0.2 eV. Each energy had a search for lower electronic states. rev-vdW-DF2's also tested for a magnet, and the other methods have spin only where it found one. Wavenumbers are with the slab held still, so by the reduced mass the stretch of a bond to one of its atoms is too low, by up to about half where that atom is much the lighter. Reactants and products are each at their lowest found, and apart, from runs that aren't among those timed here. Atoms count as bonded within 1.22 times the sum of their covalent radii plus 0.1 Å, and hollows of different stacking aren't told apart.", "search": "The learned potential PET-MAD began 18 scans and 40 guesses with the bonds half made, and refined the lowest, which it also tried at 24 other places. Another learned potential climbed from 32 copies of the lowest tops. DFT tried 3 of the lowest paths, and a lower one may exist. Moves between sites and conformers are taken to be faster than the step. One calculator jumped between all these structures, which is the likely cause of any warning on its trajectory's energy.", "known_errors": ["Against 15 barriers of small molecules on Ru, Rh, Ir and NiAl, derived from measurements (three are those of functionals that match molecular beams, one of them RPBE), the mean absolute error was 0.41 eV (46% of the mean size) in rev-vdW-DF2, 0.50 (55%) in r²SCAN+rVV10, 0.35 (39%) in optB88-vdW and 0.16 (18%) in RPBE. On average rev-vdW-DF2 put the 7 from the gas 0.56 eV (77%) too low, the 5 splittings on the surface 0.29 eV (31%) too low and the 3 recombinations 0.28 eV (22%) too high. In rev-vdW-DF2, 29 differences between them of over 0.2 eV (0.87 on average) were 58% off, and 86% had the right sign. So rev-vdW-DF2 missed our pass mark (0.2 eV and 25%, with differences under 50% off and 85% right in sign). RPBE met it. Trends between faces are barely tested. No measured case had a halogen, a precursor or a large ligand, or was on Mo or a silicide.", "A random 162 steps were searched again on PET-MAD alone, about three times as hard and from another seed. In rev-vdW-DF2 its top was over 0.1 eV lower (about 14% of a typical barrier) in 24, and that much higher in 11. Only 10 of the lower ones were converged saddles that lead to the products, and those were at most 0.5 eV lower.", "As a test of the program alone, VASP made r²SCAN+rVV10 single points on the same structures for 1099 steps of smaller fragments without spin. Its barriers differed from our DFT code's by a mean 0.004 eV (0.6% of their mean size), and by at most 0.03."], "outcome": "The top is a saddle that was converged on DFT's forces, with a negative curvature along its mode. DFT relaxations from its two sides gave the structures before and after it. Those could stop at 0.05 eV/Å, so either may be a shelf and no true minimum.", "top_above_the_reactants_eV": {"rev-vdW-DF2": 1.22, "r²SCAN+rVV10": 1.29, "optB88-vdW": 1.32, "RPBE": 1.41, "range": "0.19 eV, 15% of their mean size (0.10 eV without RPBE)"}, "reaction_energy_eV": {"rev-vdW-DF2": 0.28, "r²SCAN+rVV10": 0.3, "optB88-vdW": 0.25, "RPBE": 0.3, "range": "0.05 eV, 18% of their mean size (0.05 eV without RPBE)", "signs": "agree"}, "rates": {"about": "By transition-state theory, at kT/h over the highest in free energy of the top and the two sides, with no tunnelling, diffusion or count of equivalent paths. Where two fragments meet, a constant is per site, and is to be multiplied by both coverages. The adsorbate's atoms vibrate harmonically on a rigid slab, with imaginary modes and those under 50 cm⁻¹ raised to that, which understates the entropy of what is loosely bound.", "°C": [200, 300, 400], "forward": {"rev-vdW-DF2_zero_point_change_to_the_top_eV": -0.22, "rev-vdW-DF2_prefactor_over_the_top_at_300_°C_per_s": "2.2e+12", "log10_rate_constant_per_s": {"rev-vdW-DF2": [1.5, 3.5, 4.9], "r²SCAN+rVV10": [0.8, 2.9, 4.4], "optB88-vdW": [0.5, 2.7, 4.2], "RPBE": [-0.5, 1.8, 3.4], "range": [2.0, 1.7, 1.5], "range_without_RPBE": [1.0, 0.8, 0.7]}}, "backward": {"rev-vdW-DF2_zero_point_change_to_the_top_eV": -0.07, "rev-vdW-DF2_prefactor_over_the_top_at_300_°C_per_s": "4.0e+12", "log10_rate_constant_per_s": {"rev-vdW-DF2": [3.2, 4.9, 6.1], "r²SCAN+rVV10": [2.8, 4.5, 5.8], "optB88-vdW": [1.9, 3.8, 5.2], "RPBE": [1.4, 3.4, 4.8], "range": [1.8, 1.5, 1.3], "range_without_RPBE": [1.3, 1.1, 0.9]}}}, "in_rev-vdW-DF2": {"apart": {"(Cp)*": "C to 1 Al (×2)", "cyclo[CCHCHCHCH]*": "C to 2 Al; C to 1 Al", "H*": "H to 2 Al"}, "along_the_path": {"before": {"eV_against_the_top_on_the_structures_mesh": -1.11, "parting_C9–H10_Å": 1.09, "bonded": "C to 1 Al (×2)"}, "top": {"eV_against_the_top_on_the_structures_mesh": 0.0, "parting_C9–H10_Å": 1.67, "bonded": "C to 1 Al (×2); C to 2 Al and 1 Zr; H to 1 Zr"}, "after": {"eV_against_the_top_on_the_structures_mesh": -0.24, "parting_C9–H10_Å": 2.41, "bonded": "C to 1 Al (×2); C to 2 Al and 1 Zr; H to 2 Al and 1 Zr"}}, "at_the_top": {"bonds_to_the_slab_Å": {"C1–Al(s)": [2.17], "C7–Al(s)": [2.17], "C9–Al(s)": [2.36, 2.37], "C9–Zr(s)": [2.46], "H10–Zr(s)": [2.03]}, "own_bonds_Å": {"C1–C3": 1.44, "C3–C5": 1.38, "C5–C7": 1.44, "C1–C9": 1.46, "C7–C9": 1.46}, "bader_charge_e": -1.89, "bader_charges_e": {"C1": -0.41, "C3": -0.04, "C5": -0.04, "C7": -0.41, "C9": -0.62}, "work_function_eV": {"clean": 4.21, "with_it": 4.03}, "d_band_centre_of_the_bonded_atoms_when_clean_eV": 1.24, "largest_move_of_a_slab_atom_Å": 0.15, "wavenumbers_cm-1": "968i 95 97 167 191 213 305 444 577 612 667 704 740 808 819 881 965 1005 1034 1088 1115 1233 1250 1287 1361 1456 3053 3053 3112 3131", "structure_Å": "C1 0.00 0.00 1.84; H2 -0.37 -1.02 1.71; C3 -0.08 0.72 3.08; H4 -0.78 0.50 3.89; C5 0.89 1.70 3.08; H6 1.10 2.41 3.89; C7 1.61 1.64 1.84; H8 2.62 2.02 1.71; C9 1.08 0.54 1.03; H10 2.19 -0.54 0.41; Al(s) -1.08 0.68 0.08; Al(s) 0.91 2.71 0.08; Zr(s) 1.49 0.14 -1.37"}}, "run_times": ["a search for a fragment's poses with the learned potential PET-MAD (94 atoms): 736 s on 16 vCPUs (AMD EPYC).", "a search for a step's saddles with the learned potential PET-MAD (94 atoms): 1,601 s on 16 vCPUs (AMD EPYC).", "rev-vdW-DF2 search for a saddle and its ends in our DFT code, with the learned potential PET-MAD choosing the steps, 2 runs (94 atoms): 589 to 741 s each on 16 vCPUs (AMD EPYC, Intel Xeon).", "rev-vdW-DF2 relaxation of a slab in our DFT code (84 atoms): 34 s on 16 vCPUs (Intel Xeon).", "rev-vdW-DF2 single point on a slab in our DFT code, with a search for lower electronic states, 3 runs (84 to 94 atoms): 20 to 644 s each on 16 vCPUs (AMD EPYC, Intel Xeon).", "r²SCAN+rVV10 single point on a slab in our DFT code, with a search for lower electronic states, 2 runs (84 to 94 atoms): 112 to 143 s each on 16 vCPUs (AMD EPYC).", "optB88-vdW single point on a slab in our DFT code, with a search for lower electronic states, 2 runs (84 to 94 atoms): 71 to 87 s each on 16 vCPUs (AMD EPYC, Intel Xeon).", "RPBE single point on a slab in our DFT code, with a search for lower electronic states, 2 runs (84 to 94 atoms): 30 to 93 s each on 16 vCPUs (AMD EPYC, Intel Xeon).", "searches for saddles and their ends with a learned potential, and not DFT (94 atoms): 28 s on one shared H100.", "rev-vdW-DF2 force constants of an adsorbate by finite differences in our DFT code, 2 runs (94 atoms): 334 to 1,460 s each on 16 vCPUs (AMD EPYC, Intel Xeon)."]}